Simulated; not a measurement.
{"material": "amorphous SiO₂/largely crystalline HfO₂ with an oxide layer of 75% P and 25% Ta", "family": "dipole layers between amorphous silica and largely crystalline hafnia", "design": {"dopant": "Ta", "codopant": "P", "share": 75}, "added_cations_1e14_per_cm2": {"P": 5.44, "Ta": 1.81}, "method": "Learned potentials made this structure. NEP89 quenched the two films, and PET-MAD relaxed them, and then, with every mass set to 25 u, melted the middle of the stack at 5000 K, held it at 3200 K for 4.5 ps, cooled it to 1400 K in 9 ps and then to 100 K, and relaxed it. r²SCAN at 500 eV (PAW, Γ point, dipole correction) then relaxed it for up to 12 steps, towards 0.12 eV/Å. Atoms tagged 0 stayed where the potentials put them, and those tagged 2 moved as one body. The undoped stacks' and crystalline oxides' values were calculated beforehand in the DFT code, with the same PAW files. A threshold shift is the vacuum step of a blank, which is the same stack with a layer of HfO₂, less this stack's. In trials with P alone, no chain of bonds joined the silica to the hafnia in 3 of 16 cells. The shift of such a cell is that of two separate faces with the oxide between them, and not of a bonded gate stack.", "check_against_measurements": "This method missed its check: for six elements, differences between mean shifts were 0.32 V off, where 0.25 was allowed and predicting no change gives 0.44. That supports a large change's direction, and not its size. The other quantities are unchecked.", "limits": "There is no silicon channel, gate metal or fixed charge, and the layer was put at the interface by hand. The potentials have no explicit long-range electrostatics. PET-MAD's energies favour large dipoles more than r²SCAN's do, so it probably exaggerates differences between layers. The slab's free faces can set its gap. The melt's height is fixed by an assumed volume for each oxide, which the added thickness mostly repeats.", "note": "This is one small glass. Its step scatters from glass to glass by 0.6 to 1.2 V, depending on the layer, so only the mean of many is a prediction. A state's shares are as the DFT code divides it among the atoms, and another division would give other shares.", "zero_of_the_shifts": "The blank only adds HfO₂ to HfO₂, which should shift nothing, yet its vacuum step lies 0.26 ± 0.05 V from that of the stack with no layer, for an unknown cause. So the zero of these shifts is unsure by about that much, and those from the blank were mostly more negative than the measured ones.", "r2SCAN": {"vacuum_step_hafnia_less_silica_eV": -0.218, "slab_gap_eV": 3.285, "highest_filled_state_shares": {"O": 0.94, "Si": 0.0, "Hf": 0.05, "P": 0.0, "Ta": 0.0}, "lowest_empty_state_shares": {"O": 0.38, "Si": 0.0, "Hf": 0.15, "P": 0.01, "Ta": 0.46}, "threshold_shift_V": -0.798, "largest_force_left_eV_per_angstrom": 0.076, "dopants": {"P": {"effective_coordination_number": 3.95, "oxygen_bond_angstrom": 1.529, "share_of_its_oxygens_on_Si": 0.21, "share_of_its_oxygens_on_Hf": 0.67}, "Ta": {"effective_coordination_number": 5.4, "oxygen_bond_angstrom": 1.945, "share_of_its_oxygens_on_Si": 0.0, "share_of_its_oxygens_on_Hf": 0.73}}, "Si_O_Si_bridges": 45, "oxygens_on_one_Si": 6, "O_O_bonds": 0}, "structure_from_the_learned_potentials": {"cell_angstrom": [10.5, 10.5, 30.0], "elements": "O Si O O O Si Si Si Si O O Si O O O O Si O O O O O O Si O Si O O O O O Si O O O O Si O O Si O O Si O Si Si O O O Si Si Si Si O Si Si O Si O O O Si Si O O O O O O O O O O Hf O O O Hf Hf Hf O O O Hf O O O O Hf Hf Hf Hf O Hf Hf O O O O O Hf Hf O O O Hf Hf Hf O O O O O O O Hf O O O O O O O Hf O O Hf Hf Hf O O Hf O O O O Hf O O O O O O Hf O P O O Ta O O O O P O O O P O O P P O O P Ta O O O O O O", "tags": "1001110111111100000110001101011101111010101110000101000111010000011100012222111221212111111121221122212122212222111211122112121221112211221122121111111111111111111111111111", "positions_angstrom": [[4.619, 9.898, 11.818], [4.524, 10.298, 5.714], [1.972, 4.996, 6.26], [3.158, 10.377, 9.69], [4.772, 6.049, 9.849], [3.954, 2.923, 11.661], [3.104, 3.962, 6.831], [0.939, 6.962, 12.185], [5.91, 9.269, 11.037], [0.575, 7.57, 10.699], [1.189, 4.72, 15.024], [0.734, 9.667, 13.053], [3.041, 1.627, 11.587], [9.247, 4.073, 10.95], [4.598, 0.019, 7.352], [3.506, 0.895, 5.051], [0.924, 6.164, 6.726], [7.426, 4.479, 6.108], [9.435, 8.549, 8.424], [2.506, 6.517, 12.217], [7.235, 10.061, 11.496], [1.912, 10.171, 6.656], [0.801, 6.593, 8.295], [9.848, 1.529, 6.059], [0.668, 8.09, 13.309], [10.303, 4.876, 14.156], [3.828, 8.836, 5.49], [8.654, 1.726, 11.821], [4.62, 3.964, 6.163], [3.179, 4.0, 12.571], [7.002, 5.237, 10.664], [10.248, 7.369, 9.279], [3.237, 8.404, 8.009], [6.68, 1.703, 14.288], [9.171, 3.97, 17.472], [5.04, 5.781, 12.476], [3.217, 0.052, 11.298], [7.57, 10.186, 7.308], [9.921, 3.424, 13.488], [2.565, 8.672, 6.534], [9.865, 10.082, 12.272], [9.697, 3.078, 6.465], [8.885, 3.227, 12.267], [6.25, 7.732, 11.368], [5.794, 6.226, 11.108], [2.15, 1.126, 5.934], [9.974, 0.565, 7.372], [9.91, 5.659, 6.342], [6.497, 2.114, 6.695], [4.692, 4.593, 9.143], [7.138, 0.727, 6.124], [8.703, 0.212, 11.314], [8.919, 4.444, 6.813], [8.658, 4.427, 8.432], [4.135, 9.626, 8.637], [8.44, 5.028, 9.922], [5.504, 9.284, 9.453], [3.53, 5.532, 13.002], [6.092, 4.233, 8.31], [1.974, 9.907, 12.059], [2.488, 2.455, 6.83], [8.942, 10.105, 8.19], [6.124, 3.7, 6.766], [1.508, 7.546, 6.052], [8.492, 1.073, 5.279], [9.003, 6.515, 9.818], [8.95, 0.196, 9.712], [0.061, 5.744, 12.795], [3.309, 4.565, 8.296], [6.03, 0.002, 5.178], [0.724, 1.404, 5.202], [4.441, 3.448, 10.239], [3.622, 2.712, 23.131], [5.372, 3.829, 23.412], [0.125, 5.239, 22.93], [5.365, 5.2, 24.881], [5.247, 9.518, 21.111], [7.512, 10.493, 20.797], [3.499, 5.243, 20.76], [7.125, 1.246, 24.522], [7.122, 10.49, 22.94], [1.735, 9.384, 21.416], [1.871, 10.45, 24.894], [8.062, 5.512, 16.808], [7.119, 7.963, 23.123], [8.313, 7.498, 17.583], [10.478, 6.433, 18.841], [3.321, 8.794, 19.298], [1.709, 7.554, 18.486], [5.205, 7.969, 19.724], [0.098, 5.178, 20.76], [3.282, 10.315, 20.68], [3.61, 5.24, 22.93], [0.137, 0.085, 20.678], [8.876, 3.828, 23.415], [8.869, 5.203, 24.882], [6.055, 1.617, 20.78], [5.618, 4.36, 20.626], [8.877, 10.45, 24.892], [5.372, 10.451, 24.895], [5.37, 9.081, 23.422], [5.897, 2.587, 16.089], [3.619, 10.488, 22.938], [4.311, 1.678, 16.612], [0.124, 2.713, 23.133], [3.616, 6.491, 24.516], [1.872, 3.83, 23.419], [9.207, 7.923, 19.514], [0.124, 10.491, 22.934], [0.118, 7.965, 23.126], [5.376, 2.393, 24.941], [1.864, 7.643, 24.945], [1.884, 4.167, 21.364], [2.194, 6.199, 16.852], [8.98, 1.219, 20.952], [3.623, 1.244, 24.522], [3.633, 3.78, 19.055], [9.055, 9.195, 21.329], [8.686, 9.907, 19.015], [1.875, 2.393, 24.949], [5.37, 7.641, 24.944], [4.44, 6.165, 18.836], [8.768, 4.314, 21.342], [7.117, 6.494, 24.511], [1.787, 1.029, 19.93], [7.115, 5.239, 22.926], [2.834, 2.277, 17.797], [8.87, 9.081, 23.418], [0.124, 1.242, 24.522], [7.626, 1.752, 16.621], [7.444, 9.493, 16.341], [7.293, 5.845, 20.986], [7.126, 2.714, 23.128], [8.866, 7.643, 24.942], [2.071, 6.474, 20.217], [6.564, 0.317, 18.798], [1.868, 9.081, 23.419], [3.618, 7.964, 23.132], [7.191, 7.847, 20.093], [5.157, 6.669, 21.225], [1.869, 5.201, 24.892], [8.873, 2.394, 24.948], [9.192, 6.667, 21.062], [0.118, 6.495, 24.515], [5.449, 3.757, 14.393], [1.043, 10.108, 16.111], [6.854, 7.01, 15.8], [3.213, 3.946, 16.339], [8.5, 0.346, 17.367], [1.101, 10.305, 14.528], [1.014, 3.111, 17.391], [4.181, 1.116, 19.191], [9.699, 1.65, 18.279], [6.248, 2.88, 13.443], [6.261, 4.506, 16.818], [7.422, 3.706, 12.862], [9.144, 5.402, 15.129], [7.021, 8.104, 16.833], [1.841, 0.694, 16.775], [1.427, 8.735, 16.603], [2.487, 5.157, 15.799], [5.674, 1.454, 19.328], [10.006, 10.319, 16.337], [5.381, 2.395, 12.271], [10.212, 3.105, 18.171], [5.485, 4.6, 18.695], [7.254, 5.421, 18.932], [5.835, 8.248, 17.751], [0.472, 8.957, 19.274], [3.363, 5.766, 14.62], [6.003, 2.657, 18.429], [0.011, 3.587, 19.564]]}, "structure_after_r2SCAN": {"cell_angstrom": [10.5, 10.5, 30.0], "elements": "O Si O O O Si Si Si Si O O Si O O O O Si O O O O O O Si O Si O O O O O Si O O O O Si O O Si O O Si O Si Si O O O Si Si Si Si O Si Si O Si O O O Si Si O O O O O O O O O O Hf O O O Hf Hf Hf O O O Hf O O O O Hf Hf Hf Hf O Hf Hf O O O O O Hf Hf O O O Hf Hf Hf O O O O O O O Hf O O O O O O O Hf O O Hf Hf Hf O O Hf O O O O Hf O O O O O O Hf O P O O Ta O O O O P O O O P O O P P O O P Ta O O O O O O", "tags": "1001110111111100000110001101011101111010101110000101000111010000011100012222111221212111111121221122212122212222111211122112121221112211221122121111111111111111111111111111", "positions_angstrom": [[4.552, 9.864, 11.79], [4.524, 10.298, 5.714], [1.972, 4.996, 6.26], [3.157, 10.422, 9.644], [4.816, 6.074, 9.808], [3.954, 2.922, 11.625], [3.104, 3.962, 6.831], [0.991, 6.962, 12.11], [5.878, 9.281, 11.039], [0.614, 7.622, 10.654], [1.202, 4.813, 14.901], [0.712, 9.632, 12.985], [3.036, 1.63, 11.58], [9.272, 4.03, 10.9], [4.598, 0.019, 7.352], [3.506, 0.895, 5.051], [0.924, 6.164, 6.726], [7.426, 4.479, 6.108], [9.435, 8.549, 8.424], [2.552, 6.504, 12.098], [7.171, 10.124, 11.488], [1.912, 10.171, 6.656], [0.801, 6.593, 8.295], [9.848, 1.529, 6.059], [0.758, 8.059, 13.27], [10.322, 4.916, 14.039], [3.828, 8.836, 5.49], [8.76, 1.681, 11.819], [4.62, 3.964, 6.163], [3.205, 4.0, 12.549], [7.037, 5.256, 10.654], [10.262, 7.384, 9.273], [3.237, 8.404, 8.009], [6.632, 1.64, 14.148], [9.147, 3.995, 17.235], [5.07, 5.785, 12.422], [3.175, 0.061, 11.257], [7.57, 10.186, 7.308], [9.975, 3.431, 13.433], [2.565, 8.672, 6.534], [9.789, 9.943, 12.254], [9.697, 3.078, 6.465], [8.938, 3.193, 12.23], [6.271, 7.754, 11.353], [5.83, 6.246, 11.076], [2.15, 1.126, 5.934], [9.974, 0.565, 7.372], [9.91, 5.659, 6.342], [6.497, 2.114, 6.695], [4.695, 4.61, 9.13], [7.138, 0.727, 6.124], [8.681, 0.174, 11.313], [8.919, 4.444, 6.813], [8.658, 4.427, 8.432], [4.135, 9.626, 8.637], [8.468, 5.027, 9.922], [5.494, 9.278, 9.449], [3.56, 5.542, 12.932], [6.092, 4.233, 8.31], [1.881, 9.929, 11.925], [2.488, 2.455, 6.83], [8.942, 10.105, 8.19], [6.124, 3.7, 6.766], [1.508, 7.546, 6.052], [8.492, 1.073, 5.279], [9.046, 6.508, 9.829], [8.918, 0.174, 9.709], [0.087, 5.741, 12.651], [3.309, 4.565, 8.296], [6.03, 0.002, 5.178], [0.724, 1.404, 5.202], [4.398, 3.462, 10.199], [3.636, 2.734, 22.914], [5.386, 3.851, 23.195], [0.139, 5.261, 22.713], [5.379, 5.222, 24.664], [5.266, 9.541, 20.893], [7.521, 10.533, 20.583], [3.483, 5.262, 20.558], [7.138, 1.268, 24.304], [7.136, 10.511, 22.722], [1.761, 9.417, 21.2], [1.884, 10.472, 24.676], [8.016, 5.54, 16.614], [7.133, 7.985, 22.905], [8.298, 7.519, 17.357], [10.482, 6.474, 18.638], [3.326, 8.83, 19.105], [1.712, 7.606, 18.329], [5.209, 7.983, 19.508], [0.096, 5.199, 20.542], [3.311, 10.348, 20.49], [3.624, 5.262, 22.713], [0.168, 0.117, 20.499], [8.889, 3.85, 23.198], [8.882, 5.224, 24.665], [6.034, 1.654, 20.565], [5.606, 4.384, 20.418], [8.891, 10.472, 24.674], [5.386, 10.472, 24.678], [5.383, 9.102, 23.205], [5.839, 2.585, 15.942], [3.633, 10.51, 22.721], [4.248, 1.679, 16.437], [0.138, 2.735, 22.915], [3.629, 6.513, 24.298], [1.886, 3.852, 23.201], [9.197, 7.947, 19.304], [0.137, 10.512, 22.717], [0.132, 7.986, 22.908], [5.39, 2.415, 24.724], [1.878, 7.665, 24.728], [1.881, 4.183, 21.148], [2.223, 6.228, 16.745], [8.987, 1.245, 20.709], [3.637, 1.265, 24.304], [3.613, 3.8, 18.87], [9.058, 9.231, 21.103], [8.618, 9.897, 18.778], [1.888, 2.414, 24.732], [5.384, 7.662, 24.726], [4.423, 6.198, 18.627], [8.777, 4.33, 21.105], [7.131, 6.515, 24.294], [1.799, 1.076, 19.742], [7.128, 5.261, 22.709], [2.79, 2.283, 17.64], [8.884, 9.103, 23.201], [0.138, 1.264, 24.305], [7.596, 1.8, 16.43], [7.438, 9.518, 16.096], [7.299, 5.87, 20.779], [7.14, 2.736, 22.911], [8.879, 7.665, 24.725], [2.063, 6.514, 20.048], [6.556, 0.375, 18.567], [1.882, 9.103, 23.202], [3.631, 7.986, 22.914], [7.19, 7.849, 19.879], [5.169, 6.695, 21.011], [1.882, 5.223, 24.675], [8.887, 2.415, 24.731], [9.198, 6.692, 20.854], [0.132, 6.517, 24.298], [5.443, 3.74, 14.229], [1.013, 10.103, 15.984], [6.822, 7.041, 15.575], [3.213, 3.972, 16.186], [8.459, 0.377, 17.169], [1.121, 10.332, 14.408], [0.974, 3.088, 17.11], [4.17, 1.126, 18.985], [9.658, 1.681, 18.068], [6.26, 2.841, 13.322], [6.23, 4.524, 16.61], [7.462, 3.655, 12.79], [9.132, 5.467, 14.948], [7.013, 8.136, 16.604], [1.818, 0.652, 16.686], [1.38, 8.711, 16.427], [2.503, 5.204, 15.683], [5.651, 1.481, 19.119], [9.982, 10.326, 16.156], [5.425, 2.388, 12.115], [10.192, 3.127, 17.923], [5.457, 4.63, 18.495], [7.239, 5.433, 18.715], [5.839, 8.292, 17.534], [0.451, 9.016, 19.08], [3.391, 5.839, 14.53], [5.947, 2.687, 18.215], [0.043, 3.635, 19.293]]}, "run_times": ["melt and quench of 2 cells with the learned potential PET-MAD, 64 runs (172 atoms): 2,113 to 5,304 s each on 4 vCPUs (AMD EPYC, Intel Xeon).", "r²SCAN relaxation, 128 runs (172 atoms): 117 to 1,075 s each on 16 vCPUs (AMD EPYC, Intel Xeon).", "HSE06 single point, 4 runs (172 atoms): 440 to 732 s each on 16 vCPUs (AMD EPYC, Intel Xeon)."]}